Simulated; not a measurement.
{"formula": "Y2FeSbO7", "space_group": "Imma", "property": "relaxed structure and formation energy", "method": {"name": "r²SCAN+U (U = 2.5 eV on Fe)", "program": "dft", "known_error": "On oxides and halides with a U in our tests, it missed measured formation enthalpies by 0.03 eV per atom and volumes by 1% on average. Its competing phases and elements may have used any of our builds. Put on one zero, their energies agreed within 0.13 meV per atom in nine of ten, but about one magnetic run in fifty ended in another state."}, "notes": ["A learned potential took the relaxation's first steps, and DFT finished it. No distortion of lower symmetry was looked for, except any that an order of spins or orbitals brings, so the crystal may be unstable against one.", "The values with spin–orbit coupling rest on a further run, with no atom moved and the spins started along c. All the others leave it out.", "The hull is built from a list of measured and predicted phases of these elements, in the same method. Most of those were relaxed by a learned potential and then loosely by DFT, which in a few left the potential's cell as it was.", "The energies of the metals with a U, and of O₂, F₂ and Cl₂, each have a shift that is fitted to measured formation enthalpies.", "A label such as Y1 counts that element's sites, in the structure's order.", "Our list of phases has no other structure of this formula, so none was compared.", "The relaxed crystal is itself among the listed phases, one from the Materials Project.", "In our tests on oxides, the gap in r²SCAN with a U missed measured ones by 0.5 eV on average, and was about as often too wide as too narrow.", "r²SCAN+U can choose the wrong magnetic order, or give one to a crystal that really has none."], "values": {"formation_energy_eV_per_atom": -2.803, "energy_above_hull_meV_per_atom": 0, "band_gap_eV": 2.43, "gap_is_direct": false, "least_direct_gap_eV": 2.59, "density_g_per_cm3": 5.79, "volume_Å3_per_atom": 12.2, "magnetic_order": "antiferromagnetic", "kind_of_order_is_decided_in_this_method": true, "net_moment_μB_per_formula_unit": 0.0, "formation_energy_with_spin_orbit_eV_per_atom": -2.8, "band_gap_with_spin_orbit_eV": 2.43, "dimensions_of_bonding": 3, "is_polar": false, "nearest_neighbours_Å": {"Sb–O": 1.96, "Fe–O": 2.01, "Y–O": 2.19}, "neighbours": {"Y1": "8 O (2 at 2.24, 2 at 2.47 and 4 at 2.50 Å) [distorted YO₈ cube]", "Y2": "8 O (2 at 2.19, 4 at 2.47 and 2 at 2.51 Å, the nearest two 180° apart)", "Fe": "6 O (2 at 2.01 and 4 at 2.05 Å) [FeO₆ octahedron, angles 80 to 100°]", "Sb": "6 O (4 at 1.96 and 2 at 1.99 Å) [SbO₆ octahedron, angles 82 to 98°]", "O1": "4 Y (2 at 2.19 and 2 at 2.24 Å)", "O2": "2 Sb at 1.99 Å (133° apart) and 2 Y at 2.51 Å", "O3": "2 Fe at 2.01 Å (127° apart) and 2 Y at 2.47 Å", "O4": "1 Sb at 1.96 Å, 1 Fe at 2.05 Å (Sb–O–Fe 129°) and 2 Y at 2.47 and 2.50 Å"}, "shortest_distances_of_other_pairs_Å": {"Y–Y": 3.59, "Y–Sb": 3.59, "Fe–Fe": 3.59, "Y–Fe": 3.62, "Fe–Sb": 3.62, "Sb–Sb": 3.66}, "lowest_mixture_of_other_formulas": [{"formula": "Y3SbO7", "space_group": "Cmcm", "share_of_atoms": 0.5, "formation_energy_eV_per_atom": -3.341, "structure_is_from": "the Materials Project"}, {"formula": "YSbO4", "space_group": "P-1", "share_of_atoms": 0.273, "formation_energy_eV_per_atom": -2.728, "structure_is_from": "the Materials Project"}, {"formula": "Fe2O3", "space_group": "R-3c", "share_of_atoms": 0.227, "formation_energy_eV_per_atom": -1.703, "structure_is_from": "the Materials Project"}], "energy_above_that_mixture_meV_per_atom": -2}, "measured": ["Measured on Y2FeSbO7 (pyrochlore, Fd-3m): density 5.811 g/cm³ (powder, calculated from X-ray cell)."], "structure": {"cell": {"a": 7.187, "b": 7.31, "c": 10.213}, "sites": [["Y", "4a", 0, 0, 0], ["Y", "4c", 0.25, 0.25, 0.25], ["Fe", "4d", 0.25, 0.25, 0.75], ["Sb", "4b", 0, 0, 0.5], ["O", "4e", 0, 0.25, 0.1268], ["O", "4e", 0, 0.25, 0.4219], ["O", "4e", 0, 0.25, 0.8377], ["O", "16j", 0.2037, 0.0354, 0.6256]], "relaxed_in": "r²SCAN+U (U = 2.5 eV on Fe)", "before_relaxation": {"source": "a calculated one from the Materials Project", "space_group": "Imma", "cell": {"a": 7.291, "b": 7.359, "c": 10.315}, "sites": [["Y", "4a", 0, 0, 0], ["Y", "4c", 0.25, 0.25, 0.25], ["Fe", "4d", 0.25, 0.25, 0.75], ["Sb", "4b", 0, 0, 0.5], ["O", "4e", 0, 0.25, 0.1272], ["O", "4e", 0, 0.25, 0.4202], ["O", "4e", 0, 0.25, 0.8377], ["O", "16j", 0.2045, 0.0357, 0.6259]]}}, "notes_on_the_results": {"notes": ["Through its 8 O, Y1 shares edges with 6 Y, 4 Fe and 2 Sb. Through its 8 O, Y2 shares edges with 6 Y, 2 Fe and 4 Sb. Through its 6 O, Fe shares edges with 6 Y, and corners with 2 Fe (Fe–O–Fe 127°) and 4 Sb. Through its 6 O, Sb shares edges with 6 Y, and corners with 4 Fe and 2 Sb (Sb–O–Sb 133°).", "The formation energy is relative to hcp Y (ferromagnetic in r²SCAN, unlike the real metal; the moments lower that metal by about 40 meV per Y atom), Fe's fitted energy, rhombohedral Sb and O₂'s fitted energy.", "Occupations of the d shells' natural orbitals, out of 1 for each spin, with U = 2.5 eV on Fe: Fe, majority 1.00 × 3, 0.99 × 2 and minority 0.29, 0.23, 0.09 × 2, 0.06.", "The band gap is indirect, from a point near k = (0.5, 0.44, 0.47) to Γ. The least direct gap lies at the zone-boundary point k = (0.5, 0, 0.5). Here k is in the reciprocal axes of the conventional cell."]}, "run_times": {"relaxation_and_ground_state": ["The learned potential PET-OMat, first guess at the structure, which DFT may not use (22 atoms): 11 s on 4 vCPUs (Intel Xeon).", "r²SCAN+U single point, 11 runs: from 4 s (22 atoms, 3×3×3 k-mesh, light settings) to 58 s (22 atoms, 144 k-points, spin-polarised) on 4 vCPUs, summing to 4.9 min.", "r²SCAN+U single point, 4 runs (spin-polarised, light settings): from 9 s to 55 s (both of those: 44 atoms, 16 k-points) on 16 vCPUs, summing to 2.1 min.", "r²SCAN+U relaxation (22 atoms, 48 k-points, spin-polarised, 5 steps): 21 s on 4 vCPUs (Intel Xeon 6975P-C).", "r²SCAN+U relaxation (22 atoms, 48 k-points, spin-polarised, 5 steps): 4 s on one H100 GPU.", "r²SCAN+U single point with band energies, 2 runs (22 atoms, spin-polarised): 42 s (3×3×3 k-mesh, bands at 15 k-points) and 2.9 min (144 k-points, bands at 79 k-points) on 4 vCPUs (Intel Xeon).", "r²SCAN+U single point with band energies, 2 runs (22 atoms, 144 k-points, spin-polarised): 3 s (bands at 15 k-points) and 4 s (bands at 37 k-points) on one H100 GPU.", "r²SCAN+U+SOC single point with band energies (22 atoms, 3×3×3 k-mesh, bands at 15 k-points): 2.7 min on 4 vCPUs (AMD EPYC 9R45).", "Together these used 81 vCPU-minutes and 11 s of an H100."]}}